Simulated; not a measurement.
{"formula": "Pd2Pt9Ag", "space_group": "P4/mmm", "property": "magnetic ground state among collinear orders", "method": {"name": "r²SCAN", "program": "dft", "known_error": "On metals with no moment on V to Ni or in an f shell in our tests, it told rightly whether a magnet has a net moment or is an antiferromagnet in 4 of 7, gave moments to 7 of 18 that have no magnetic order, and made weak magnets' moments several times too large. Its competing phases and elements may have used any of our builds. Put on one zero, their energies agreed within 0.13 meV per atom in nine of ten, but about one magnetic run in fifty ended in another state."}, "notes": ["The moments are spins alone, and a site's is that within a sphere whose radius is about 0.4 of its atom's shortest bond.", "A label such as Pt2 counts that element's sites, in the structure's order.", "The values with spin–orbit coupling rest on a further run, with no atom moved and the spins started along c. All the others leave it out."], "caution": "Some of these results are doubtful; see the notes after them.", "structure": {"cell": {"a": 3.936, "c": 11.862}, "sites": [["Pd", "2g", 0, 0, 0.3354], ["Pt", "1c", 0.5, 0.5, 0], ["Pt", "2e", 0, 0.5, 0.5], ["Pt", "2h", 0.5, 0.5, 0.3339], ["Pt", "4i", 0, 0.5, 0.1691], ["Ag", "1a", 0, 0, 0]], "relaxed_in": "r²SCAN", "starting_structure": "a calculated one from the Alexandria database"}, "values": {"magnetic_order": "ferromagnetic", "kind_of_order_is_decided_in_this_method": false, "net_moment_μB_per_formula_unit": 1.26, "magnetisation_T": 0.08, "site_moments_μB": {"Pd": 0.21, "Pt2": 0.17, "Pt3": 0.12, "Pt4": 0.07}, "spin_polarisation_at_fermi_level_percent": -18, "with_spin_orbit": {"sizes_of_spin_moments_μB": {"Pd": 0.0, "Pt": 0.0}, "net_spin_moment_μB_per_formula_unit": 0.0}, "without_it_on_the_same_k_points": {"sizes_of_spin_moments_μB": {"Pd": 0.26, "Pt": {"from": 0.02, "to": 0.19}}, "net_spin_moment_μB_per_formula_unit": 1.39}, "list_of_orders": [{"order": "parallel spins", "energy_meV_per_magnetic_atom": 0}, {"order": "spins opposed in all of the Pd–Pd pairs at 7.96 Å", "energy_meV_per_magnetic_atom": 0.2}, {"order": "no moments", "energy_meV_per_magnetic_atom": 1.5}]}, "ground_state": {"method": "r²SCAN", "program": "dft", "energy_above_hull_meV_per_atom": 17}, "notes_on_the_results": {"notes": ["By their coarse meshes of k-points, the list's energies can be several meV off.", "The polarisation is averaged over about 0.1 eV, and is negative since it favours the minority spin.", "The magnetic order is undecided, since the lowest states are too close to rank with confidence. One of them has opposed spins and no net moment, and the values are for another. DFT often gives a metal weak moments that the real one lacks, so this one's may not be real.", "This is the lowest state found from 13 collinear starts. The list's distances and energies, per magnetic atom, are from rougher runs with fewer k-points, on the structure relaxed from parallel spins. The atoms that count as magnetic here are all of the Pd and 4/9 of the Pt.", "Its states at the Fermi level have no value with spin–orbit coupling, since the ground state and the further runs with it and without it don't all have the same net moment, which may or may not be the coupling's doing.", "The moments vanish in a run with spin–orbit coupling, so the magnetic order that is given may exist only without it."]}}